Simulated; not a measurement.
{"formula": "La5Zn2Al", "space_group": "I4/mcm", "property": "Bader charges", "method": {"name": "r²SCAN, with Bader's analysis of the density", "program": "our DFT code", "known_error": "In our tests on over 100 crystals, our DFT code's and VASP's mean charges of an element differed by 0.01 e in the median, and by about 0.3 e at most, in perchlorates, where our DFT code's match a calculation with all the electrons."}, "notes": ["Sites are numbered by element in the order of the structure's list, and are given only where an element's atoms differ by 0.05 e or more.", "A Bader charge is not an oxidation state: in a salt it's usually smaller, and in an alloy it also counts how the atoms share the space.", "Our own script averages the atoms' charges, and gives any maximum of the density on a bond between two like atoms of a non-metal or metalloid to those atoms.", "Electrons between the atoms, as in an electride, count as an atom's unless the density has a maximum there."], "caution": "The crystal's structure or ground state is in some doubt; see the notes after the results.", "values": {"mean_charges_e": {"La": 0.86, "Zn": -1.34, "Al": -1.62}, "charges_of_unlike_sites_e": {"La1": 0.97, "La2": 0.83}, "mean_basin_volumes_Å3": {"La": 28.8, "Zn": 28.9, "Al": 36.4}}, "structure": {"cell": {"a": 8.607, "c": 12.844}, "sites": [["La", "4c", 0, 0, 0], ["La", "16l", 0.1602, 0.6602, 0.1497], ["Zn", "8h", 0.3651, 0.8651, 0], ["Al", "4a", 0, 0, 0.25]], "relaxed_in": "r²SCAN", "starting_structure": "a calculated one from the Alexandria database"}, "ground_state": {"method": "r²SCAN", "program": "our DFT code", "energy_above_hull_meV_per_atom": 33, "magnetic_order": "ferromagnetic"}, "notes_on_the_results": {"notes": ["The remaining notes are on the crystal's structure and ground state.", "DFT often gives a metal weak moments that the real one lacks, so this one's may not be real."]}, "run_times": {"this_property": ["Our DFT code, r²SCAN single point with Bader charges, 2 runs (16 atoms, 200 k-points, spin-polarised): 60 to 72 s each on 16 vCPUs (AMD EPYC)."]}}